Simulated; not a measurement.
{"formula": "CrMnIr2", "space_group": "P4/mmm", "property": "orbital make-up of the electronic states", "method": {"name": "r²SCAN, with Löwdin's projections of the states", "program": "our DFT code", "known_error": "In our tests on 61 crystals, our DFT code and VASP agreed within 0.05 eV on a centre and 1 point on a share nine times in ten, but another choice of orbitals often changes a share by 10 to 60% of itself, and typically moves a centre by 0.1 eV, or by 0.3 for an early metal's d and 0.7 for a metal's p."}, "notes": ["Our DFT code projects the states on free atoms' orbitals, made orthogonal by Löwdin's method, and our own script averages over energy, so counts and shares are approximate.", "A shell's centre is the mean energy of the middle 80% of its filled states, over all its element's atoms, and its marks are the means around their 10% and 90% points. Its count includes its share of the bonds, so a formally empty shell has one too.", "Energies are from the Fermi level, and states are counted down to −12 eV, or −17 for Cr 3d. A shell may have gaps between its marks, so its centre is a mean and needn't be a level. Weight in a distant band can pull a mark far out, and the centre too.", "Densities of states are of both spins, and are converged to about 5%, except beside narrow peaks and in dips. Those at the Fermi level are averaged over about 0.1 eV, so beside a steep edge they take in its tail.", "The rest of the states lies in shells that aren't named, such as most elements' outer s, or in no orbital, as between the atoms. Most metals' empty p shells aren't projected on, so their neighbours' counts and shares take in part of that weight.", "These states are calculated without spin–orbit coupling, which would split Ir 5d.", "The remaining notes are on the crystal's structure and ground state.", "r²SCAN can give a metal moments that are too large, or that the real one lacks, and can choose the wrong order."], "structure": {"cell": {"a": 3.84, "c": 3.678}, "sites": [["Cr", "1a", 0, 0, 0], ["Mn", "1c", 0.5, 0.5, 0], ["Ir", "2e", 0, 0.5, 0.5]], "relaxed_in": "r²SCAN", "starting_structure": "a calculated one from the Alexandria database"}, "values": {"filled_shells": {"Cr 3d": {"electrons_per_atom": 5.0, "centre_eV": -2.13, "lower_mark_eV": -5.0, "upper_mark_eV": -0.4}, "Mn 3d": {"electrons_per_atom": 5.6, "centre_eV": -2.81, "lower_mark_eV": -5.1, "upper_mark_eV": -0.9}, "Ir 5d": {"electrons_per_atom": 8.0, "centre_eV": -3.28, "lower_mark_eV": -5.5, "upper_mark_eV": -0.9}}, "states_at_the_fermi_level_per_eV_per_atom": 0.76, "mean_states_per_eV_per_atom_in_ranges_from_the_fermi_level": {"−1.5 to 0 eV": 1.16, "−0.3 to 0 eV": 0.95, "0 to 0.3 eV": 0.59, "0 to 1.5 eV": 0.46}, "shares_at_the_fermi_level_percent": {"Ir 5d": 43, "Cr 3d": 27, "Mn 3d": 14, "the rest": 16}, "states_at_the_fermi_level_per_eV_per_atom_of_its_element": {"Cr 3d": 0.83, "Mn 3d": 0.42, "Ir 5d": 0.64}}, "ground_state": {"method": "r²SCAN", "program": "our DFT code", "energy_above_hull_meV_per_atom": 0, "magnetic_order": "ferrimagnetic"}, "notes_on_the_results": {"notes": ["Within 1.5 eV of the Fermi level the density of states, per eV and atom and averaged over about 0.1 eV, is highest (1.44) at −0.75 eV. Within 1.5 eV of the Fermi level it is lowest (0.30) at +1.05 eV."]}, "run_times": {"this_property": ["Our DFT code, r²SCAN single point with density of states (4 atoms, 810 k-points, 5,202-point k-mesh for the density of states, spin-polarised): 51 s on 4 vCPUs (AMD EPYC)."]}}